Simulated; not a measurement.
{"formula": "BaNiSn2", "space_group": "Cmmm", "property": "electric field gradients and quadrupole couplings", "method": {"name": "r²SCAN", "program": "our DFT code", "known_error": "In our tests on 74 crystals, 83 quadrupole couplings of various elements lay typically 10% from the measured ones, and within 25% four times in five, though small ones can be far off."}, "notes": ["The gradients are for atoms at rest. Vzz is the tensor's principal value of largest size. A coupling is the size of eQVzz/h, for the isotope's tabulated quadrupole moment Q (Stone, IAEA, INDC(NDS)-0833, 2021). A site's number counts its element's sites in the structure's order.", "Spin–orbit coupling is left out, which can move the gradients at and beside Sn. In our tests it moved some heavy elements' by next to nothing, and Bi's in Bi₂Se₃ by over half.", "The gradient at Ni is less sure than the known error says. In our repeats of gradients over 0.3 × 10²¹ V/m² that passed our other checks, our DFT code's and VASP's sizes differed by over a quarter at 17 of 48 sites of Ni and 12 of 44 of Ir, against 4% of all others."], "caution": "Some of these results are doubtful; see the notes after them.", "structure": {"cell": {"a": 4.65, "b": 18.752, "c": 4.844}, "sites": [["Ba", "4i", 0, 0.3563, 0], ["Ni", "4j", 0, 0.0659, 0.5], ["Sn", "2a", 0, 0, 0], ["Sn", "2c", 0.5, 0, 0.5], ["Sn", "4j", 0, 0.2036, 0.5]], "relaxed_in": "r²SCAN", "starting_structure": "a calculated one from the Alexandria database"}, "values": {"sites": {"Ba": {"Vzz_1e21_V_per_m2": -2.6, "asymmetry": 0.02, "Vzz_axis": "along a", "isotope": "137Ba", "quadrupole_coupling_size_MHz": 14.8, "highest_NQR_line_MHz": 7.42}, "Ni": {"Vzz_1e21_V_per_m2": -1.91, "asymmetry": 0.76, "isotope": "61Ni", "quadrupole_coupling_size_MHz": 7.47, "highest_NQR_line_MHz": 4.08}, "Sn1": {"Vzz_1e21_V_per_m2": 15.0, "asymmetry": 0.89}, "Sn2": {"Vzz_1e21_V_per_m2": 23.9, "asymmetry": 0.23}, "Sn3": {"Vzz_1e21_V_per_m2": 13.4, "asymmetry": 0.32}}}, "ground_state": {"method": "r²SCAN", "program": "our DFT code", "energy_above_hull_meV_per_atom": 59, "magnetic_order": "none"}, "notes_on_the_results": {"notes": ["At Ni, Sn1, Sn2 and Sn3, a coarser mesh of k-points may change the gradient by up to a quarter, or by 0.04 × 10²¹ V/m² where it is small.", "Where the asymmetry is near 1, Vzz's sign and axis say little.", "The remaining notes are on the crystal's structure and ground state.", "Another structure of this formula, one built by analogy with a form of SrNiSn₂, in space group Cmcm, lies 29 meV per atom below the crystal."]}, "run_times": {"this_property": ["Our DFT code, r²SCAN single point with electric field gradients, 2 runs (8 atoms): 7 s (1,080 k-points) and 54 s (1,944 k-points) on 16 vCPUs."]}}